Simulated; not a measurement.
{"formula": "Ba2Ag2NiO2Se2", "space_group": "I4/mmm", "property": "relaxed structure and formation energy", "method": {"name": "r²SCAN", "program": "dft", "known_error": "On compounds other than oxides and halides in our tests, it missed measured formation enthalpies by 0.06 eV per atom and volumes by 1.6% on average. Its competing phases and elements may have used any of our builds. Put on one zero, their energies agreed within 0.13 meV per atom in nine of ten, but about one magnetic run in fifty ended in another state."}, "notes": ["A learned potential took the relaxation's first steps, and DFT finished it. No distortion of lower symmetry was looked for, except any that an order of spins or orbitals brings, so the crystal may be unstable against one.", "The hull is built from a list of measured and predicted phases of these elements, in the same method. Most of those were relaxed by a learned potential and then loosely by DFT, which in a few left the potential's cell as it was.", "In our tests the cohesive energies of 22 transition metals missed by 0.4 eV per atom on average, and a compound carries its elements' errors in proportion.", "Our list of phases has no other structure of this formula, so none was compared.", "Its gap is called direct or indirect in the zone of the magnetic cell, which is twice as large as the crystal's primitive cell and folds its bands.", "r²SCAN can choose the wrong magnetic order, or give one to a crystal that really has none."], "caution": "Some of these results are doubtful; see the notes after them.", "values": {"formation_energy_eV_per_atom": -1.464, "energy_above_hull_meV_per_atom": 62, "cohesive_energy_eV_per_atom": 4.26, "band_gap_eV": 0.53, "gap_is_direct": true, "least_direct_gap_eV": 0.53, "density_g_per_cm3": 6.89, "volume_Å3_per_atom": 19.78, "magnetic_order": "antiferromagnetic", "kind_of_order_is_decided_in_this_method": true, "net_moment_μB_per_formula_unit": 0.0, "dimensions_of_bonding": 3, "is_polar": false, "nearest_neighbours_Å": {"Ni–O": 2.11, "Ba–O": 2.72, "Ag–Se": 2.76}, "neighbours": {"Ag": "4 Se at 2.76 Å and 4 Ag at 2.98 Å [AgSe₄ tetrahedron, angles 100 to 115°]", "Ba": "4 O at 2.72 Å and 4 Se at 3.34 Å", "Ni": "4 O at 2.11 Å and 2 Se at 3.22 Å [NiO₄Se₂ octahedron, uneven bonds]", "O": "2 Ni at 2.11 Å (180° apart) and 4 Ba at 2.72 Å", "Se": "4 Ag at 2.76 Å, 1 Ni at 3.22 Å and 4 Ba at 3.34 Å"}, "shortest_distances_of_other_pairs_Å": {"Ba–Ba": 3.43, "Ba–Ni": 3.44, "Ag–Ba": 3.91}, "lowest_mixture_of_other_formulas": [{"formula": "BaSe", "space_group": "Fm-3m", "share_of_atoms": 0.37, "formation_energy_eV_per_atom": -2.389, "structure_is_from": "the Materials Project"}, {"formula": "NiO", "space_group": "Fm-3m", "share_of_atoms": 0.222, "formation_energy_eV_per_atom": -1.167, "structure_is_from": "the Materials Project"}, {"formula": "Ag", "share_of_atoms": 0.222}, {"formula": "BaSeO3", "space_group": "P2_1/m", "share_of_atoms": 0.185, "formation_energy_eV_per_atom": -2.066, "structure_is_from": "the Materials Project"}], "energy_above_that_mixture_meV_per_atom": 62}, "structure": {"cell": {"a": 4.218, "c": 20.013}, "sites": [["Ag", "4d", 0, 0.5, 0.25], ["Ba", "4e", 0, 0, 0.4143], ["Ni", "2a", 0, 0, 0], ["O", "4c", 0, 0.5, 0], ["Se", "4e", 0, 0, 0.161]], "relaxed_in": "r²SCAN", "before_relaxation": {"source": "a calculated one from the Open Quantum Materials Database", "space_group": "I4/mmm", "cell": {"a": 4.18, "c": 20.742}, "sites": [["Ag", "4d", 0, 0.5, 0.25], ["Ba", "4e", 0, 0, 0.4115], ["Ni", "2a", 0, 0, 0], ["O", "4c", 0, 0.5, 0], ["Se", "4e", 0, 0, 0.1628]]}}, "notes_on_the_results": {"notes": ["Through its 4 Se, Ag shares edges with 4 Ag and 4 Ba, and corners with 4 Ag (Ag–Se–Ag 100°), 8 Ba and 4 Ni. Through its 4 O and 4 Se, Ba shares faces with 5 Ba and 4 Ni, edges with 4 Ag, and corners with 8 Ag and 8 Ba. Through its 4 O and 2 Se, Ni shares faces with 8 Ba, and corners with 8 Ag and 4 Ni (Ni–O–Ni 180°).", "The formation energy is relative to fcc Ag, bcc Ba, ferromagnetic fcc Ni, O₂ molecules and trigonal Se.", "Without a U, the gap in r²SCAN of a compound with moments on an open d shell can be several times too narrow."]}, "run_times": {"relaxation_and_ground_state": ["r²SCAN single point, 4 runs (9 atoms): from 7 s (256 k-points, light settings) to 22 s (392 k-points, spin-polarised, light settings) on 4 vCPUs (AMD EPYC), summing to 58 s.", "r²SCAN single point, 5 runs (spin-polarised): from 12 s (18 atoms, 128 k-points, light settings) to 24 s (18 atoms, 160 k-points) on 16 vCPUs (AMD EPYC), summing to 80 s.", "r²SCAN relaxation, 2 runs (spin-polarised): 13 s (18 atoms, 75 k-points, 4 steps) and 14 s (9 atoms, 243 k-points, 6 steps) on 16 vCPUs (AMD EPYC).", "r²SCAN single point with band energies, 2 runs (18 atoms, 160 k-points, spin-polarised): 20 s (bands at 4 k-points) and 34 s (bands at 83 k-points) on 16 vCPUs (AMD EPYC).", "Together these used 47 vCPU-minutes."]}}